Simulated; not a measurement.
{"formula": "Cs2KMg2F7", "space_group": "I4/mmm", "property": "band gap", "method": {"name": "HSE06, without phonons or spin–orbit coupling, but for the values that name the coupling", "program": "dft"}, "notes": ["Coordinates of k are in the reciprocal axes of the conventional cell."], "structure": {"cell": {"a": 4.094, "c": 22.824}, "sites": [["Cs", "4e", 0, 0, 0.1848], ["K", "2a", 0, 0, 0], ["Mg", "4e", 0, 0, 0.414], ["F", "2b", 0, 0, 0.5], ["F", "4e", 0, 0, 0.327], ["F", "8g", 0, 0.5, 0.0854]], "relaxed_in": "r²SCAN", "starting_structure": "a calculated one, made by putting other elements into a structure from the Materials Project or the Crystallography Open Database and relaxing it with the learned potential PET-OMat"}, "values": {"band_gap_eV": 8.63, "gap_type": "indirect", "valence_top_at": "zone-boundary point k = (0.5, 0.5, 0)", "conduction_bottom_at": "Γ", "least_direct_gap_eV": 8.84, "least_direct_gap_at": "Γ", "band_gap_with_spin_orbit_eV": 8.6}, "ground_state": {"method": "r²SCAN", "program": "dft", "energy_above_hull_meV_per_atom": 8, "band_gap_eV": 7.42, "magnetic_order": "none"}, "notes_on_the_results": {"notes": ["The gap with spin–orbit coupling is HSE06's, less the 0.03 eV that the coupling takes from the gap in r²SCAN on this structure."], "on_the_method": {"known_error": "In our tests on 19 halides to which it gave over 6 eV, HSE06 was 2 eV narrower than the measured gap on average."}}, "run_times": {"this_property": ["HSE06 single point with band energies (12 atoms, 25 k-points, bands at 4 k-points): 9 s on 16 vCPUs (Intel Xeon 6975P-C).", "r²SCAN+SOC single point with band energies (12 atoms, 49 k-points, with a search for the band edges over many further k-points): 11 s on 16 vCPUs (Intel Xeon).", "Together these used 5.3 vCPU-minutes.", "Of these, the runs added for a study of the band edges with spin–orbit coupling (methods run: r²SCAN+SOC) used 2.9 vCPU-minutes.", "A calculation may also rest on runs that weren't added for it."]}}